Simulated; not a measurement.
{"formula": "Tl3PaPu2Se6", "space_group": "C2/m", "property": "band gap", "method": {"name": "HSE06, without phonons or spin–orbit coupling", "program": "dft", "known_error": "We have no test on such magnets, and in our tests on four magnetic dioxides of actinides HSE06 missed the measured gap by 0.3 eV on average."}, "notes": ["The least direct gap is taken within one spin.", "Spin–orbit coupling, which is left out, may narrow or close this gap.", "In our tests on 202 insulators with thallium, it took 0.15 eV off the gap in the median, and up to 1.0.", "HSE06 with spin–orbit coupling isn't set up here for magnets.", "Coordinates of k are in the reciprocal axes of the conventional cell.", "The remaining notes are on the crystal's structure and ground state.", "One compound that might be among its lowest competing phases, PaPu₂Se₅ (structure by analogy, space group Pnma, with 32 atoms in its primitive cell), went uncalculated, so the energy above the hull may be too low.", "Few compounds of Pa have been made, so a missing competing phase is likelier than usual.", "A partly filled 5f shell has several states in r²SCAN, and a calculation can end in one that is up to 0.1 eV per atom above the lowest, with another gap and another ranking of the magnetic orders.", "The ground state's moments on protactinium and plutonium are the spins alone, without the orbital moments that spin–orbit coupling brings. The real moments on protactinium and plutonium, and their order, may be quite different, or they may vanish.", "r²SCAN puts the filled 5f levels of protactinium and plutonium too high and the empty ones too low, which can close a gap, and then makes its magnetic order unreliable.", "r²SCAN+rVV10 can give a metal moments that are too large, or that the real one lacks, and can choose the wrong order."], "caution": "Some of these results are doubtful; see the notes after them.", "values": {"band_gap_eV": 0.75, "gap_type": "indirect, but nearly direct", "valence_top_at": "zone-boundary point k = (0.5, 0.5, 0)", "conduction_bottom_at": "zone-boundary point k = (0.5, 0.5, −0.5)", "least_direct_gap_eV": 0.77, "least_direct_gap_at": "zone-boundary point k = (0.5, 0.5, −0.5)", "band_gap_with_spin_orbit_eV": null}, "structure": {"cell": {"a": 7.353, "b": 12.802, "c": 8.037, "beta": 107.91}, "sites": [["Tl", "2a", 0, 0, 0], ["Tl", "4g", 0, 0.3311, 0], ["Pa", "2d", 0, 0.5, 0.5], ["Pu", "4h", 0, 0.1665, 0.5], ["Se", "4i", 0.2451, 0, 0.7108], ["Se", "8j", 0.2314, 0.338, 0.7091]], "relaxed_in": "r²SCAN+rVV10", "starting_structure": "a calculated one from the Alexandria database"}, "ground_state": {"method": "r²SCAN+rVV10", "program": "dft", "energy_above_hull_meV_per_atom": 23, "band_gap_eV": 0.0, "band_gap_with_spin_orbit_eV": 0.0, "magnetic_order": "ferromagnetic"}, "notes_on_the_results": {"notes": ["Both edges belong to the majority spin.", "HSE06's state is the lower of two that were found with the d or f orbitals filled differently, by 8 meV per atom.", "The structure was relaxed as a metal's, since r²SCAN+rVV10 leaves it no gap."]}, "run_times": {"this_property": ["HSE06 single point with band energies (12 atoms, 45 k-points, bands at 11 k-points, spin-polarised): 52 min on 16 vCPUs (AMD EPYC).", "HSE06 single point with band energies, 2 runs (12 atoms, 45 k-points, spin-polarised): 1.8 h (bands at 11 k-points) and 1.8 h (bands at 7 k-points) on 32 vCPUs (Intel Xeon).", "PBEsol+U single point, 2 runs (12 atoms, 8 k-points, spin-polarised): 14 s to 2.3 min each on 4 vCPUs (AMD EPYC).", "PBEsol+U search for the lowest filling of the orbitals (12 atoms, 8 k-points, spin-polarised, light settings): 4.8 min on 4 vCPUs (AMD EPYC).", "Together these used 132 vCPU-hours."]}}